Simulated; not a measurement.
{"formula": "CaAl2Ge2O8", "space_group": "P-3", "property": "effective masses", "method": {"name": "r²SCAN without spin–orbit coupling or phonons, as the bare bands' conductivity masses, averaged over each edge's carriers at 300 K", "program": "The DFT code and BoltzTraP2 26.3.1", "known_error": "We have no test on bands as narrow as its holes', whose masses depend strongly on the functional, and whose real carriers often hop as small polarons, while in our tests the electrons' masses of 12 semiconductors were 8% off HSE06's."}, "notes": ["A carrier's mass is the harmonic mean over directions.", "The distance to the next band is the least at one k-point, among the states within 0.1 eV of the edge.", "Values are capped at 50 mₑ. A heavier mass is only rough, and the interpolation's noise can make it far too light.", "Coordinates of k are in the reciprocal axes of the conventional cell.", "The remaining notes are on the crystal's structure and ground state.", "The gap in r²SCAN is typically 20 to 30% too narrow, by our tests."], "structure": {"cell": {"a": 5.232, "c": 7.496}, "sites": [["Ca", "1a", 0, 0, 0], ["Al", "2d", "1/3", "2/3", 0.2737], ["Ge", "2d", "1/3", "2/3", 0.727], ["O", "2d", "1/3", "2/3", 0.5005], ["O", "6g", 0.0009, 0.3747, 0.8121]], "relaxed_in": "r²SCAN", "starting_structure": "a calculated one, made by putting other elements into a structure from the Materials Project or the Crystallography Open Database and relaxing it with the learned potential PET-OMat"}, "values": {"electron_mass_mₑ": 0.46, "electron_masses_by_direction_mₑ": {"in the ab plane": 0.44, "along c": 0.49}, "electron_density_of_states_mass_mₑ": 0.45, "effective_density_of_conduction_states_at_300_K_per_cm3": 7.6e+18, "conduction_bottom_at": "Γ", "distance_to_the_next_conduction_band_eV": 2.0, "hole_mass_mₑ": 10, "hole_masses_by_direction_mₑ": {"in the ab plane": 7.4, "along c": "over 50"}, "hole_density_of_states_mass_mₑ": 15, "effective_density_of_valence_states_at_300_K_per_cm3": 1.4e+21, "valence_top_at": "near k = (0.67, −0.33, 0.47)", "distance_to_the_next_valence_band_eV": 0.02}, "ground_state": {"method": "r²SCAN", "program": "dft", "energy_above_hull_meV_per_atom": 42, "magnetic_order": "none"}, "notes_on_the_results": {"notes": ["Holes, whose edge lies at a point near k = (0.67, −0.33, 0.47): 7.37 mₑ in the ab plane and 60 along c, with a harmonic mean of 10.4. Their density-of-states mass, with all bands and valleys, is 14.5 mₑ. At the edge's own wavevector, the next band lies 0.39 eV lower. Among the states within 0.1 eV of the edge, that vertical distance falls to about 0.02 eV."]}, "run_times": {"this_property": ["r²SCAN single point with band energies, 3 runs (13 atoms, 48 k-points): from 7 s (bands at 1 k-point) to 12 s (bands at 46 k-points) on 4 vCPUs (AMD EPYC), summing to 30 s.", "r²SCAN single point with band energies, 3 runs (13 atoms, 48 k-points): from 9 s to 13 s (both of those: bands at 320 k-points) on 16 vCPUs (AMD EPYC), summing to 35 s.", "BoltzTraP2, band interpolation and Boltzmann transport (13 atoms, 5 bands, 225 irreducible k-points): 5 s on 4 vCPUs (AMD EPYC).", "Together these used 12 vCPU-minutes."]}}